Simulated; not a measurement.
{"formula": "Rb2ZnF6", "space_group": "Fm-3m", "property": "altermagnetism and spin splitting", "method": {"name": "r²SCAN", "program": "dft", "known_error": "Its classing of a given order agreed with a second analysis for all 137 antiferromagnets in our tests, so it is as sure as the calculated order and structure."}, "notes": ["The remaining notes are on the crystal's structure and ground state.", "r²SCAN can choose the wrong magnetic order, or give one to a crystal that really has none."], "structure": {"cell": {"a": 8.472}, "sites": [["Rb", "8c", 0.25, 0.25, 0.25], ["Zn", "4a", 0, 0, 0], ["F", "24e", 0.221, 0, 0]], "relaxed_in": "r²SCAN", "starting_structure": "a calculated one from the Alexandria database"}, "values": {"is_altermagnet": false, "largest_spin_moment_within_a_sphere_μB": 0.44}, "ground_state": {"method": "r²SCAN", "program": "dft", "energy_above_hull_meV_per_atom": 10, "magnetic_order": "antiferromagnetic"}, "notes_on_the_results": {"notes": ["In the calculated order, spins are opposed in 2/3 of the Zn–Zn pairs at 5.99 Å and in none at 8.47 Å. The real crystal's pattern can be another.", "It isn't an altermagnet, since a translation takes one spin's atoms to the other's, which makes the two spins' bands the same at every k-point. None of the orders that were searched is one.", "The remaining notes are on the crystal's structure and ground state.", "At its size, the gap in r²SCAN is typically 20 to 40% too narrow, by our tests, and can be under half the real one."]}}